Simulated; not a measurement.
{"formula": "Rb3CaZn2F9", "space_group": "P-3m1", "property": "relaxed structure and formation energy", "method": {"name": "r²SCAN", "program": "dft", "known_error": "On oxides and halides in our tests, it missed measured formation enthalpies by 0.07 eV per atom and volumes by 1% on average. Its competing phases and elements may have used any of our builds. Put on one zero, their energies agreed within 0.13 meV per atom in nine of ten, but about one magnetic run in fifty ended in another state."}, "notes": ["A learned potential took the relaxation's first steps, and DFT finished it. No distortion of lower symmetry was looked for, except any that an order of spins or orbitals brings, so the crystal may be unstable against one.", "The hull is built from a list of measured and predicted phases of these elements, in the same method. Most of those were relaxed by a learned potential and then loosely by DFT, which in a few left the potential's cell as it was.", "A label such as Rb1 counts that element's sites, in the structure's order.", "The formation energy is relative to bcc Rb, fcc Ca, hcp Zn and F₂ molecules.", "Our list of phases has no other structure of this formula, so none was compared.", "The gap of a halide in r²SCAN is typically 25 to 35% too narrow, by our tests."], "values": {"formation_energy_eV_per_atom": -3.122, "energy_above_hull_meV_per_atom": 2, "cohesive_energy_eV_per_atom": 4.13, "band_gap_eV": 5.68, "gap_is_direct": true, "least_direct_gap_eV": 5.68, "density_g_per_cm3": 4.42, "volume_Å3_per_atom": 14.97, "magnetic_order": "none", "dimensions_of_bonding": 3, "is_polar": false, "nearest_neighbours_Å": {"Zn–F": 2.03, "Ca–F": 2.22, "Rb–F": 2.94}, "neighbours": {"Rb1": "12 F (6 at 2.96 and 6 at 2.98 Å) [RbF₁₂ cuboctahedron]", "Rb2": "12 F (3 at 2.94, 6 at 2.98 and 3 at 3.05 Å) [RbF₁₂ cuboctahedron]", "Ca": "6 F at 2.22 Å [CaF₆ octahedron]", "Zn": "6 F (3 at 2.03 and 3 at 2.07 Å) [ZnF₆ octahedron]", "F1": "2 Zn at 2.07 Å (180° apart) and 4 Rb (2 at 2.94 and 2 at 2.98 Å)", "F2": "1 Zn at 2.03 Å, 1 Ca at 2.22 Å and 4 Rb (1 at 2.96, 2 at 2.98 and 1 at 3.05 Å)"}, "shortest_distances_of_other_pairs_Å": {"Rb–Zn": 3.55, "Rb–Ca": 3.66}, "lowest_mixture_of_other_formulas": [{"formula": "Rb2CaZnF6", "space_group": "Fm-3m", "share_of_atoms": 0.667, "formation_energy_eV_per_atom": -3.278, "structure_is_from": "Alexandria"}, {"formula": "RbZnF3", "space_group": "Pm-3m", "share_of_atoms": 0.333, "formation_energy_eV_per_atom": -2.817, "structure_is_by_analogy": true}], "energy_above_that_mixture_meV_per_atom": 2}, "structure": {"cell": {"a": 5.953, "c": 7.316}, "sites": [["Rb", "1a", 0, 0, 0], ["Rb", "2d", "1/3", "2/3", 0.3269], ["Ca", "1b", 0, 0, 0.5], ["Zn", "2d", "1/3", "2/3", 0.8418], ["F", "3e", 0.5, 0, 0], ["F", "6i", 0.1744, 0.8256, 0.679]], "relaxed_in": "r²SCAN", "before_relaxation": {"source": "a calculated one from the Alexandria database", "space_group": "P-3m1", "cell": {"a": 6.062, "c": 7.446}, "sites": [["Rb", "1a", 0, 0, 0], ["Rb", "2d", "1/3", "2/3", 0.3254], ["Ca", "1b", 0, 0, 0.5], ["Zn", "2d", "1/3", "2/3", 0.84], ["F", "3e", 0.5, 0, 0], ["F", "6i", 0.1736, 0.8264, 0.6778]]}}, "notes_on_the_results": {"notes": ["Through its 6 F, Ca shares corners with 6 Zn. Through its 6 F, Zn shares corners with 3 Ca and 3 Zn (Zn–F–Zn 180°). That count leaves out Rb.", "The relaxed crystal is itself among the listed phases, one from Alexandria.", "No moments survive from a start with parallel spins.", "The band gap is direct, at Γ. The valence bands are as high at L, to within 0.01 eV."]}, "run_times": {"relaxation_and_ground_state": ["The learned potential PET-MAD, first guess at the structure, which DFT may not use (15 atoms): 13 s on 4 vCPUs (Intel Xeon).", "r²SCAN single point, 2 runs (15 atoms): 12 s (4×4×4 k-mesh, spin-polarised) and 23 s (240 k-points) on 4 vCPUs (Intel Xeon).", "r²SCAN relaxation (15 atoms, 4×4×4 k-mesh, 4 steps): 29 s on 4 vCPUs (Intel Xeon).", "r²SCAN single point with band energies, 2 runs (15 atoms, 4×4×4 k-mesh): 16 s (bands at 13 k-points) and 25 s (bands at 39 k-points) on 4 vCPUs (Intel Xeon).", "Together these used 7.9 vCPU-minutes."]}}